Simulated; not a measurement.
{"formula": "CuFeO2", "space_group": "R-3m", "property": "infrared spectrum", "method": {"name": "r²SCAN+U (U = 2.5 eV on Fe), from the harmonic vibrations at Γ and the Born charges, with those charges from Berry phases, and with the electronic permittivity in PBEsol+U (U = 3.5 eV on Fe)", "program": "dft", "known_error": "In our tests of r²SCAN on 200 measured infrared and Raman lines of 41 crystals, half of the frequencies were within 1.6% and nine in ten within 7%, soft ones worst, but no intensity was compared with a measurement; none of those tests was on a magnet."}, "notes": ["By symmetry, the optical modes are A1g + Eg, seen in Raman spectra alone; and 2A2u + 2Eu, seen in infrared spectra alone.", "Only a few kinds of bond are examined in naming a mode's motion, so it may also stretch others.", "The magnetic order has less symmetry than the atoms, and the modes are averaged over its domains, so any splitting that it causes is left out.", "The lines are at their harmonic, transverse frequencies. Stability away from Γ wasn't calculated. Intensities are areas, averaged over directions and for a mole of the formula as it's written. A relative one has the largest as 100, and is null where symmetry forbids the line. Brackets give the direction of the field that is absorbed. Only the main shares of the kinetic energy are given.", "The remaining notes are on the crystal's structure and ground state.", "r²SCAN binds monovalent Cu in oxides too weakly against divalent Cu and the metal, by about 0.1 eV for each Cu atom in our test against measurement. So it makes Cu₂O unstable against CuO and Cu, though the real one is stable.", "In our tests on oxides, the gap in r²SCAN with a U missed measured ones by 0.5 eV on average, and was about as often too wide as too narrow.", "r²SCAN+U can choose the wrong magnetic order, or give one to a crystal that really has none."], "caution": "Some of these results are doubtful; see the notes after them.", "structure": {"cell": {"a": 3.04, "c": 17.134}, "sites": [["Cu", "3a", 0, 0, 0], ["Fe", "3b", 0, 0, 0.5], ["O", "6c", 0, 0, 0.1066]], "relaxed_in": "r²SCAN+U (U = 2.5 eV on Fe)", "starting_structure": "a measured one from the Crystallography Open Database"}, "values": {"infrared_active_lines": 4, "strongest_line_cm-1": 346, "its_intensity_km_per_mol": 2024, "total_intensity_km_per_mol": 2651, "highest_polar_longitudinal_frequency_cm-1": 672, "lines": [{"frequency_cm-1": 131, "symmetry": "Eu (⊥ c)", "relative_intensity": 1, "raman_active": false, "kinetic_energy": "Cu 56%, Fe 38%"}, {"frequency_cm-1": 335, "symmetry": "A2u (∥ c)", "relative_intensity": 4, "raman_active": false, "kinetic_energy": "Fe 59%, Cu 39%"}, {"frequency_cm-1": 346, "symmetry": "Eu (⊥ c)", "relative_intensity": 100, "raman_active": false, "kinetic_energy": "O 73%, Fe 25%"}, {"frequency_cm-1": 353, "symmetry": "Eg", "relative_intensity": null, "raman_active": true, "kinetic_energy": "O 100%"}, {"frequency_cm-1": 624, "symmetry": "A2u (∥ c)", "relative_intensity": 26, "raman_active": false, "kinetic_energy": "O 77%, Cu 19%", "motion": "stretches Cu–O"}, {"frequency_cm-1": 687, "symmetry": "A1g", "relative_intensity": null, "raman_active": true, "kinetic_energy": "O 100%", "motion": "stretches Cu–O"}]}, "measured": ["The measured highest Raman-active phonon that isn't an LO mode is 692 cm⁻¹, by Raman scattering, on a single crystal (Salke et al., Vibrational Spectroscopy, 2015).", "A measured frequency includes anharmonicity, which a harmonic one leaves out, and a mode that the measurement doesn't see can lie higher."], "ground_state": {"method": "r²SCAN+U", "program": "dft", "energy_above_hull_meV_per_atom": 12, "magnetic_order": "antiferromagnetic"}, "notes_on_the_results": {"notes": ["HSE06 gave no electronic permittivity. The response to a field didn't converge with the k-points of our usual mesh, and no finer one was run. So PBEsol stood in for HSE06, with a U of 3.5 eV on Fe. In our tests PBEsol+U's value was 8 to 34% above HSE06's in seven magnets, and 81% in one with a narrow gap, so it doesn't compare well with another crystal's in HSE06.", "The Born charges, as means over directions and each element's atoms, are 0.72 for Cu, 3.77 for Fe and −2.24 for O. A line's dipole needn't follow from the mean Born charges, since their principal values run from 0.52 to 1.11 for Cu and from 2.75 to 4.27 for Fe.", "The remaining notes are on the crystal's structure and ground state.", "In its magnetic order, a distortion strains the crystal by up to 0.2%, which is averaged out in the structure that is given."]}, "run_times": {"this_property": ["r²SCAN+U finite-difference Γ-point phonons with their ground state (16 atoms, 120 k-points, spin-polarised): 13 min on 16 vCPUs (AMD EPYC).", "r²SCAN+U single point with Berry-phase polarisation, 17 runs (16 atoms, 12×12×12 k-mesh, spin-polarised): 5.3 to 14 min each on 32 vCPUs (AMD EPYC), summing to 2.8 h.", "HSE06 single point (16 atoms, 48 k-points, spin-polarised): 40 s on 16 vCPUs (AMD EPYC).", "HSE06 DFPT permittivity and Born charges with their ground state (16 atoms, 48 k-points, spin-polarised): 59 min on 32 vCPUs (AMD EPYC).", "PBEsol+U single point (16 atoms, 54 k-points, spin-polarised): 32 s on 4 vCPUs (Intel Xeon).", "PBEsol+U single point (16 atoms, 240 k-points, spin-polarised): 35 s on 16 vCPUs (Intel Xeon).", "PBEsol+U single point with band energies, 2 runs (16 atoms, 240 k-points, spin-polarised): 17 s (bands at 30 k-points) and 32 s (bands at 205 k-points) on 16 vCPUs (Intel Xeon).", "PBEsol+U DFPT permittivity and Born charges with their ground state (16 atoms, 240 k-points, 504-point k-mesh for the field's response in a reduced basis, spin-polarised): 7.4 min on 32 vCPUs (AMD EPYC).", "Together these used 128 vCPU-hours."]}}